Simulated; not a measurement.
{"formula": "Ba3Pb2Cl10", "space_group": "R-3m", "property": "phonon spectrum", "method": {"name": "harmonic phonons by finite displacements in r²SCAN+rVV10", "program": "The DFT code for the forces and phonopy 4.13 for the interpolation, with our own scripts for the force constants and sums", "known_error": "In our tests of r²SCAN on insulators without moments, the highest optical frequency at Γ, without any longitudinal shift, was typically 1.3% from the measured one (91 crystals) and the entropy at 298 K 1.2% (62), with nine in ten within about 6 and 4%, but one soft polar mode was 30% too low."}, "notes": ["The force constants are from frozen waves at 4 distinct wavevectors, on a superlattice that is at least 10 Å across.", "The LO–TO splitting is from Born charges and ε∞ found by perturbation theory with r²SCAN.", "The optical frequencies at Γ are without the shift of the longitudinal modes.", "The sums over the modes are given whether or not the crystal survives to each temperature, and leave out anharmonicity and thermal expansion.", "An instability between the calculated wavevectors could be missed, as could a weak one to a uniform strain.", "The Debye temperature is that of a Debye spectrum with the same mean frequency, and can lie far from the usual one, which rests on the sound waves.", "The dispersion's lines are in the reciprocal axes of the conventional cell, and run from Γ up to the wave that doubles the primitive cell. A point with * is interpolated, which is least sure for the lowest branches, and can make a real mode imaginary. At ζ = 0 the longitudinal modes have their shift for that direction.", "Wavevectors q are in the reciprocal axes of the conventional cell.", "The vibrations are calculated without spin–orbit coupling, which can shift them with such heavy atoms.", "The remaining notes are on the crystal's structure and ground state.", "Without spin–orbit coupling, the gap in r²SCAN+rVV10 of a halide of Tl or Pb is typically about 10% too narrow.", "With spin–orbit coupling a gap in r²SCAN+rVV10 is usually too narrow, so it needn't be nearer the real one than the gap without."], "values": {"has_imaginary_modes": false, "highest_frequency_cm-1": 208, "optical_frequencies_at_gamma_cm-1": [24, 24, 25, 25, 36, 36, 47, 47, 53, 56, 67, 67, 84, 84, 88, 100, 120, 139, 144, 144, 148, 148, 153, 153, 155, 160, 160, 162, 162, 165, 168, 171, 171, 172, 172, 175, 176, 176, 180, 187, 200, 201], "highest_longitudinal_frequency_at_gamma_cm-1": 208, "frequencies_at_zone_boundary_cm-1": {"q = (0, 0, 3/2)": [14, 14, 16, 16, 26, 26, 26, 30, 36, 36, 48, 48, 67, 67, 74, 79, 84, 84, 102, 139, 144, 144, 148, 148, 156, 156, 156, 156, 156, 161, 166, 166, 167, 167, 170, 174, 174, 176, 176, 177, 177, 189, 196, 205, 206], "q = (1/2, 0, 1/2)": [20, 21, 36, 44, 52, 55, 57, 63, 65, 67, 73, 75, 90, 90, 92, 103, 108, 110, 112, 112, 113, 121, 124, 126, 127, 129, 130, 143, 144, 149, 149, 152, 158, 161, 166, 167, 173, 174, 176, 177, 177, 191, 193, 199, 207], "q = (0, 1/2, 1)": [20, 21, 36, 47, 52, 56, 56, 58, 64, 66, 74, 79, 90, 90, 92, 107, 107, 111, 111, 113, 113, 116, 122, 122, 130, 132, 138, 141, 142, 144, 149, 156, 158, 158, 166, 168, 173, 173, 176, 177, 182, 184, 197, 197, 207]}, "dispersion_cm-1": {"(ζ, 0, 0)": {"ζ = 0": [0, 0, 0, 24, 24, 25, 28, 36, 36, 47, 49, 53, 56, 67, 84, 84, 88, 100, 106, 121, 139, 144, 149, 149, 152, 153, 155, 160, 160, 162, 162, 165, 168, 171, 171, 172, 172, 175, 176, 176, 180, 187, 200, 201, 207], "ζ = 3/4*": [19, 26, 30, 36, 41, 43, 49, 55, 58, 67, 68, 76, 80, 82, 91, 93, 98, 102, 111, 111, 119, 126, 127, 132, 133, 141, 144, 146, 154, 154, 161, 161, 165, 166, 166, 172, 173, 174, 176, 177, 188, 190, 192, 202, 204], "ζ = 3/2": [20, 21, 36, 47, 52, 56, 56, 58, 64, 66, 74, 79, 90, 90, 92, 107, 107, 111, 111, 113, 113, 116, 122, 122, 130, 132, 138, 141, 142, 144, 149, 156, 158, 158, 166, 168, 173, 173, 176, 177, 182, 184, 197, 197, 207]}, "(ζ, ζ, 0)": {"ζ = 0": [0, 0, 0, 24, 24, 25, 28, 36, 36, 47, 49, 53, 56, 67, 84, 84, 88, 100, 106, 121, 139, 144, 149, 149, 152, 153, 155, 160, 160, 162, 162, 165, 168, 171, 171, 172, 172, 175, 176, 176, 180, 187, 200, 201, 207], "ζ = 1/3*": [37, 37, 46, 48, 62, 63, 63, 71, 71, 78, 80, 84, 87, 90, 95, 96, 101, 101, 103, 105, 111, 116, 118, 121, 126, 126, 129, 139, 146, 148, 150, 153, 159, 159, 165, 170, 172, 178, 180, 180, 187, 188, 188, 193, 193], "ζ = 1/2": [20, 21, 36, 47, 52, 56, 56, 58, 64, 66, 74, 79, 90, 90, 92, 107, 107, 111, 111, 113, 113, 116, 122, 122, 130, 132, 138, 141, 142, 144, 149, 156, 158, 158, 166, 168, 173, 173, 176, 177, 182, 184, 197, 197, 207]}, "(0, 0, ζ)": {"ζ = 0": [0, 0, 0, 24, 24, 25, 25, 36, 36, 47, 47, 53, 56, 67, 67, 84, 84, 88, 100, 139, 144, 144, 149, 149, 153, 153, 155, 160, 160, 162, 162, 165, 168, 171, 171, 172, 172, 175, 176, 176, 180, 187, 200, 201, 208], "ζ = 3/4*": [8, 8, 14, 21, 21, 26, 26, 36, 36, 42, 48, 48, 66, 67, 67, 84, 84, 85, 101, 139, 144, 144, 148, 148, 154, 154, 156, 158, 158, 163, 164, 164, 169, 169, 169, 173, 173, 176, 176, 176, 179, 188, 197, 203, 207], "ζ = 3/2": [14, 14, 16, 16, 26, 26, 26, 30, 36, 36, 48, 48, 67, 67, 74, 79, 84, 84, 102, 139, 144, 144, 148, 148, 156, 156, 156, 156, 156, 161, 166, 166, 167, 167, 170, 174, 174, 176, 176, 177, 177, 189, 196, 205, 206]}}, "density_of_states": {"bin_width_cm-1": 20, "percent_of_modes": [1, 7, 9, 10, 10, 11, 11, 13, 17, 10, 2]}, "mean_frequency_cm-1": 120, "mean_frequency_by_element_cm-1": {"Ba": 87, "Pb": 51, "Cl": 143}, "debye_temperature_of_the_mean_frequency_K": 229, "widest_gap_cm-1": 0, "zero_point_energy_meV_per_atom": 22.2, "vibrational_free_energy_meV_per_atom": {"50 K": 21, "100 K": 14, "200 K": -13, "298 K": -51, "600 K": -213, "1000 K": -488}, "vibrational_entropy_J_per_K_mol_atoms": {"50 K": 7.2, "100 K": 17.9, "200 K": 32.8, "298 K": 42.3, "600 K": 59.5, "1000 K": 72.1}, "isochoric_heat_capacity_J_per_K_mol_atoms": {"50 K": 11.1, "100 K": 19.2, "200 K": 23.2, "298 K": 24.1, "600 K": 24.7, "1000 K": 24.9}, "isochoric_specific_heat_at_298_K_J_per_g_K": 0.307, "mean_on_site_force_constant_N_per_m": {"Ba": 74, "Pb": 44, "Cl": 46}, "rms_displacement_along_one_axis_at_298_K_Å": {"Ba": 0.116, "Pb": 0.171, "Cl": 0.131}, "rms_displacement_along_one_axis_at_0_K_Å": {"Ba": 0.042, "Pb": 0.046, "Cl": 0.062}, "rms_displacement_by_axis_at_298_K_Å": {"Ba": {"c": 0.121, "perpendicular to c": 0.113}, "Pb": {"c": 0.136, "perpendicular to c": 0.186}, "Cl": {"c": 0.132, "perpendicular to c": 0.131}}}, "structure": {"cell": {"a": 5.076, "c": 61.628}, "sites": [["Ba", "3a", 0, 0, 0], ["Ba", "6c", 0, 0, 0.4028], ["Pb", "6c", 0, 0, 0.1978], ["Cl", "6c", 0, 0, 0.0516], ["Cl", "6c", 0, 0, 0.1502], ["Cl", "6c", 0, 0, 0.2462], ["Cl", "6c", 0, 0, 0.3512], ["Cl", "6c", 0, 0, 0.4542]], "relaxed_in": "r²SCAN+rVV10", "starting_structure": "a calculated one, made by putting other elements into a structure from the Materials Project or the Crystallography Open Database and relaxing it with the learned potential PET-OMat"}, "ground_state": {"method": "r²SCAN+rVV10", "program": "dft", "energy_above_hull_meV_per_atom": 27, "magnetic_order": "none"}, "notes_on_the_results": {"notes": ["The zone's boundary is listed only where a wave doubles the cell. The softest mode there has 69% of its kinetic energy on Pb, 20% on Cl and 11% on Ba, and moves the atoms mostly perpendicular to c. Pb moves furthest.", "The spectrum has no gap wider than 6 cm⁻¹."]}, "run_times": {"this_property": ["r²SCAN+rVV10 single point, 57 runs: from 5 s (15 atoms, 128 k-points) to 90 s (30 atoms, 64 k-points) on 16 vCPUs, summing to 29 min.", "r²SCAN DFPT permittivity and Born charges with their ground state (15 atoms, 25 k-points, further k-points of its own for the field's response): 15 s on 16 vCPUs (AMD EPYC).", "phonopy, phonon spectrum and thermal properties from given force constants (15 atoms): 4 s on 4 vCPUs (AMD EPYC).", "phonopy, phonon density of states from given force constants (15 atoms): 2 s on 4 vCPUs (AMD EPYC).", "phonopy, phonon dispersion from given force constants (15 atoms): 1 s on 4 vCPUs (AMD EPYC).", "Together these used 7.7 vCPU-hours."]}}